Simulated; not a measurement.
{"material": "monolayer α-In₂Se₃ (octahedral In down) on Cr(100)", "family": "contacts to monolayer semiconductors", "design": {"channel": "octa-down-In2Se3", "contact": "Cr", "face": "(100)"}, "system": "monolayer α-In₂Se₃ (octahedral In down) on Cr(100)", "channel": "α-In₂Se₃ (octahedral In down)", "contact": "Cr", "contact_structure": "bcc", "contact_face": "(100)", "method": "One unstrained sheet on a slab of the contact, relaxed in r²SCAN+rVV10 by our DFT code, with 0.1 eV of Gaussian smearing, from a structure that the learned potential PET-MAD had chosen and relaxed. The free sheet's HSE06 band edges, with spin–orbit shifts from r²SCAN in VASP, are placed by the electrostatic potential at the sheet's innermost atoms. The values are the cells' weighted mean.", "check_against_measurements": {"summary": "Against published spectra of 18 monolayers on clean conductors (such as those of Bruix et al.), hole barriers were 0.20 eV off (root mean square, and 0.64 at worst), and the change from one channel to another 0.13 eV off, while three monolayer transistors' electron barriers (Xing et al. and Liu et al.) were 0.16 to 0.63 eV under the calculated ones. The change from one contact to another is much less sure: in those spectra it was 0.23 eV off, no better than predicting no change (0.20), and in devices, mostly of thicker flakes that were calculated as one sheet, it was 0.34 eV off against 0.42, a gain that rests on one laboratory's series, with only 5 of 14 large calculated changes measured at half their size or more. One more measured contact gave no result, as its relaxation didn't settle. A later comparison, with one spectrum each of MoSSe, WSSe, PtTe₂, phosphorene, arsenene and PbI₂ (such as that of Sakano et al.), was worse: their hole barriers were 0.38 eV off (0.73 for phosphorene), and a change of channel 0.41 eV, against 0.73 for predicting none. Beyond those, only the dichalcogenides of Mo and W, PtSe₂, InSe and GaSe were compared. The other properties, the metallic compounds and most of the other contacts weren't.", "properties": {"electron barrier": {"bar": "missed, with an error of 0.23 eV in a change of contact in spectra, against 0.20 for predicting no change, though it met the bar in devices and, over all the spectra, for a change of channel", "least_change_taken_as_resolved": "0.45 eV"}, "hole barrier": {"bar": "missed, with an error of 0.23 eV in a change of contact in spectra, against 0.20 for predicting no change, though it met the bar in devices and, over all the spectra, for a change of channel", "least_change_taken_as_resolved": "0.45 eV"}}, "failed": {"a barrier's change between two contacts, against spectra": "an error in a change of 0.23 eV, against a bar of 0.40 and 0.20 for predicting no change, though it beat that against devices"}}, "limits": "This is an ideal, clean and static contact to an undoped sheet, unlike a metal that is evaporated straight onto one. The free sheet's edges are moved rigidly, which leaves out the contact's screening of the gap and the mixing of their states. Barriers read from transistors can be far lower. Only pure Fe, Co and Ni have spin, and no charge density wave is looked for, though a contact's free top layer can relax into one. The sheet can shift one thin slab's work function by up to about 0.3 eV.", "notes": ["its edges are moved with the potential at its middle, so once carriers enter a band that lies on one side, the barriers can be off by about 0.3 eV"], "caution": "Some of these results are doubtful; see the notes after them.", "definitions": "The electron barrier is the sheet's conduction edge less the Fermi level, and the hole barrier the Fermi level less its valence edge. The spacing is between the two facing planes of atoms. The work of separation parts the two without letting either relax.", "free_sheet": {"structure": "α", "lattice_A": [4.028, 4.028], "ionisation_energy_eV": 6.893, "electron_affinity_eV": 5.355}, "values": {"electron_barrier_eV": 0.241, "hole_barrier_eV": 1.296, "work_function_of_slab_underside_eV": 4.171, "vacuum_level_change_on_adding_sheet_eV": 0.259, "rigid_work_of_separation_J_per_m2": 6.128, "spacing_between_outer_planes_A": 1.506}, "cells": [{"contact_thickness": "6 planes", "contact_strains": [0.0089, -0.0291], "area_A2": 70.25, "weight": 0.5, "values": {"electron_barrier_eV": 0.216, "hole_barrier_eV": 1.322, "work_function_of_slab_underside_eV": 4.154, "vacuum_level_change_on_adding_sheet_eV": 0.25, "rigid_work_of_separation_J_per_m2": 6.203, "spacing_between_outer_planes_A": 1.487}, "largest_force_eV_per_A": 0.014, "structure_from_learned_potential": {"cell_A": [[4.028, 0.0, 0.0], [-2.014, 17.441, 0.0], [0.0, 0.0, 30.68]], "symbols": ["Se", "In", "Se", "In", "Se", "Se", "In", "Se", "In", "Se", "Se", "In", "Se", "In", "Se", "Se", "In", "Se", "In", "Se", "Se", "In", "Se", "In", "Se", "Cr", "Cr", "Cr", "Cr", "Cr", "Cr", "Cr", "Cr", "Cr", "Cr", "Cr", "Cr", "Cr", "Cr", "Cr", "Cr", "Cr", "Cr", "Cr", "Cr", "Cr", "Cr", "Cr", "Cr", "Cr", "Cr", "Cr", "Cr", "Cr", "Cr", "Cr", "Cr", "Cr", "Cr", "Cr", "Cr", "Cr", "Cr", "Cr", "Cr", "Cr", "Cr", "Cr", "Cr", "Cr", "Cr", "Cr", "Cr", "Cr", "Cr", "Cr", "Cr", "Cr", "Cr"], "positions_A": [[1.807, 7.404, 23.68], [1.827, 9.614, 22.234], [1.926, 9.739, 19.697], [3.947, 8.426, 18.208], [2.012, 7.442, 15.531], [3.846, 10.841, 23.404], [3.854, 13.125, 22.088], [3.972, 13.161, 19.557], [5.991, 11.981, 17.858], [4.019, 10.0, 15.494], [1.844, 14.288, 23.329], [1.83, 16.645, 22.17], [1.909, 16.75, 19.627], [3.922, 15.546, 18.085], [-0.012, 13.629, 15.424], [3.846, 17.779, 23.426], [3.841, 20.154, 22.269], [3.952, 20.167, 19.729], [5.971, 19.123, 17.948], [4.011, 17.408, 15.449], [1.831, 21.218, 23.612], [1.804, 23.604, 22.527], [1.854, 23.674, 19.98], [3.868, 22.6, 18.316], [-0.011, 21.271, 15.401], [2.008, 1.891, 13.877], [-0.013, -0.008, 13.954], [2.012, 5.765, 13.86], [-0.008, 3.86, 13.925], [2.006, 9.546, 14.047], [-0.005, 7.889, 14.039], [2.004, 13.586, 13.935], [-0.002, 11.692, 13.849], [-0.01, 15.521, 13.86], [2.01, 0.0, 12.509], [2.012, 15.508, 12.616], [2.012, 3.853, 12.52], [-0.002, 1.926, 12.627], [2.014, 7.753, 12.57], [-0.0, 5.802, 12.614], [2.014, 11.64, 12.618], [-0.001, 9.691, 12.571], [-0.002, 13.578, 12.509], [0.0, 15.503, 11.105], [2.014, 13.565, 11.105], [2.014, 1.938, 11.105], [0.0, 0.0, 11.105], [2.014, 5.814, 11.105], [0.0, 3.876, 11.105], [2.014, 9.69, 11.105], [0.0, 7.752, 11.105], [0.0, 11.627, 11.105], [0.0, 13.565, 9.737], [2.014, 11.627, 9.737], [2.014, 0.0, 9.737], [2.014, 15.503, 9.737], [2.014, 3.876, 9.737], [0.0, 1.938, 9.737], [2.014, 7.752, 9.737], [0.0, 5.814, 9.737], [0.0, 9.69, 9.737], [0.0, 11.627, 8.187], [2.014, 9.69, 8.187], [0.0, 15.503, 8.187], [2.014, 13.565, 8.187], [2.014, 1.938, 8.187], [0.0, 0.0, 8.187], [2.014, 5.814, 8.187], [0.0, 3.876, 8.187], [0.0, 7.752, 8.187], [0.0, 9.69, 7.0], [2.014, 7.752, 7.0], [0.0, 13.565, 7.0], [2.014, 11.627, 7.0], [2.014, 0.0, 7.0], [2.014, 15.503, 7.0], [2.014, 3.876, 7.0], [0.0, 1.938, 7.0], [0.0, 5.814, 7.0]]}, "structure_after_dft": {"cell_A": [[4.028, 0.0, 0.0], [-2.014, 17.441, 0.0], [0.0, 0.0, 30.68]], "symbols": ["Se", "In", "Se", "In", "Se", "Se", "In", "Se", "In", "Se", "Se", "In", "Se", "In", "Se", "Se", "In", "Se", "In", "Se", "Se", "In", "Se", "In", "Se", "Cr", "Cr", "Cr", "Cr", "Cr", "Cr", "Cr", "Cr", "Cr", "Cr", "Cr", "Cr", "Cr", "Cr", "Cr", "Cr", "Cr", "Cr", "Cr", "Cr", "Cr", "Cr", "Cr", "Cr", "Cr", "Cr", "Cr", "Cr", "Cr", "Cr", "Cr", "Cr", "Cr", "Cr", "Cr", "Cr", "Cr", "Cr", "Cr", "Cr", "Cr", "Cr", "Cr", "Cr", "Cr", "Cr", "Cr", "Cr", "Cr", "Cr", "Cr", "Cr", "Cr", "Cr"], "positions_A": [[1.922, 7.366, 23.676], [1.927, 9.549, 22.185], [1.95, 9.674, 19.658], [3.967, 8.338, 18.184], [2.01, 7.483, 15.428], [3.942, 10.805, 23.32], [3.944, 13.094, 22.002], [3.974, 13.183, 19.482], [5.996, 11.912, 17.837], [4.025, 10.031, 15.371], [1.931, 14.175, 23.327], [1.921, 16.61, 22.359], [1.929, 16.733, 19.838], [3.941, 15.686, 18.18], [-0.004, 13.656, 15.554], [3.936, 17.717, 23.656], [3.938, 20.07, 22.473], [3.954, 20.138, 19.953], [5.971, 19.104, 18.191], [4.027, 17.362, 15.273], [1.925, 21.206, 23.75], [1.922, 23.542, 22.548], [1.927, 23.624, 20.02], [3.939, 22.487, 18.397], [0.0, 21.296, 15.273], [2.01, 1.896, 13.874], [-0.001, -0.048, 13.876], [2.012, 5.794, 13.814], [-0.0, 3.9, 13.862], [2.011, 9.618, 13.964], [-0.003, 7.88, 13.97], [2.012, 13.41, 13.983], [-0.001, 11.834, 13.836], [-0.001, 15.385, 13.857], [2.014, -0.023, 12.56], [2.014, 15.49, 12.577], [2.014, 3.85, 12.545], [-0.0, 1.92, 12.578], [2.013, 7.772, 12.585], [-0.001, 5.807, 12.558], [2.013, 11.65, 12.549], [-0.001, 9.709, 12.601], [-0.001, 13.592, 12.468], [0.0, 15.503, 11.087], [2.014, 13.565, 11.087], [2.014, 1.938, 11.087], [0.0, 0.0, 11.087], [2.014, 5.814, 11.087], [0.0, 3.876, 11.087], [2.014, 9.69, 11.087], [0.0, 7.752, 11.087], [0.0, 11.627, 11.087], [0.0, 13.565, 9.741], [2.014, 11.627, 9.741], [2.014, 0.0, 9.741], [2.014, 15.503, 9.741], [2.014, 3.876, 9.741], [0.0, 1.938, 9.741], [2.014, 7.752, 9.741], [0.0, 5.814, 9.741], [0.0, 9.69, 9.741], [0.0, 11.627, 8.233], [2.014, 9.69, 8.233], [0.0, 15.503, 8.233], [2.014, 13.565, 8.233], [2.014, 1.938, 8.233], [0.0, 0.0, 8.233], [2.014, 5.814, 8.233], [0.0, 3.876, 8.233], [0.0, 7.752, 8.233], [0.0, 9.69, 6.982], [2.014, 7.752, 6.982], [0.0, 13.565, 6.982], [2.014, 11.627, 6.982], [2.014, 0.0, 6.982], [2.014, 15.503, 6.982], [2.014, 3.876, 6.982], [0.0, 1.938, 6.982], [0.0, 5.814, 6.982]]}}, {"contact_thickness": "7 planes", "contact_strains": [0.0089, -0.0291], "area_A2": 70.25, "weight": 0.5, "values": {"electron_barrier_eV": 0.267, "hole_barrier_eV": 1.271, "work_function_of_slab_underside_eV": 4.188, "vacuum_level_change_on_adding_sheet_eV": 0.267, "rigid_work_of_separation_J_per_m2": 6.053, "spacing_between_outer_planes_A": 1.526}, "largest_force_eV_per_A": 0.035, "structure_from_learned_potential": {"cell_A": [[4.028, 0.0, 0.0], [-2.014, 17.441, 0.0], [0.0, 0.0, 32.205]], "symbols": ["Se", "In", "Se", "In", "Se", "Se", "In", "Se", "In", "Se", "Se", "In", "Se", "In", "Se", "Se", "In", "Se", "In", "Se", "Se", "In", "Se", "In", "Se", "Cr", "Cr", "Cr", "Cr", "Cr", "Cr", "Cr", "Cr", "Cr", "Cr", "Cr", "Cr", "Cr", "Cr", "Cr", "Cr", "Cr", "Cr", "Cr", "Cr", "Cr", "Cr", "Cr", "Cr", "Cr", "Cr", "Cr", "Cr", "Cr", "Cr", "Cr", "Cr", "Cr", "Cr", "Cr", "Cr", "Cr", "Cr", "Cr", "Cr", "Cr", "Cr", "Cr", "Cr", "Cr", "Cr", "Cr", "Cr", "Cr", "Cr", "Cr", "Cr", "Cr", "Cr", "Cr", "Cr", "Cr", "Cr", "Cr", "Cr", "Cr", "Cr", "Cr"], "positions_A": [[1.866, 7.435, 25.205], [1.873, 9.637, 23.738], [2.002, 9.692, 21.201], [4.025, 8.365, 19.705], [2.008, 7.442, 16.959], [3.891, 10.881, 24.892], [3.877, 13.141, 23.534], [4.026, 13.124, 21.004], [6.042, 11.905, 19.336], [4.023, 10.0, 16.937], [1.869, 14.335, 24.736], [1.857, 16.676, 23.534], [1.992, 16.724, 20.989], [4.004, 15.478, 19.489], [-0.006, 13.628, 16.854], [3.875, 17.791, 24.806], [3.866, 20.196, 23.708], [4.009, 20.125, 21.171], [6.023, 19.138, 19.357], [4.025, 17.402, 16.896], [1.858, 21.222, 25.083], [1.861, 23.635, 24.053], [1.98, 23.623, 21.512], [3.994, 22.588, 19.814], [-0.004, 21.264, 16.832], [2.012, 1.88, 15.316], [-0.002, -0.006, 15.396], [2.011, 5.763, 15.296], [-0.004, 3.856, 15.364], [2.009, 9.532, 15.486], [-0.004, 7.9, 15.479], [2.008, 13.586, 15.37], [-0.002, 11.685, 15.287], [-0.004, 15.526, 15.297], [2.014, 0.001, 13.915], [2.014, 15.509, 14.037], [2.014, 3.854, 13.928], [0.0, 1.926, 14.05], [2.013, 7.754, 13.976], [-0.001, 5.803, 14.033], [2.013, 11.64, 14.038], [-0.001, 9.692, 13.977], [-0.001, 13.578, 13.919], [0.0, 15.503, 12.562], [2.014, 13.565, 12.562], [2.014, 1.938, 12.562], [0.0, 0.0, 12.562], [2.014, 5.814, 12.562], [0.0, 3.876, 12.562], [2.014, 9.69, 12.562], [0.0, 7.752, 12.562], [0.0, 11.627, 12.562], [0.0, 13.565, 11.118], [2.014, 11.627, 11.118], [2.014, 0.0, 11.118], [2.014, 15.503, 11.118], [2.014, 3.876, 11.118], [0.0, 1.938, 11.118], [2.014, 7.752, 11.118], [0.0, 5.814, 11.118], [0.0, 9.69, 11.118], [0.0, 11.627, 9.728], [2.014, 9.69, 9.728], [0.0, 15.503, 9.728], [2.014, 13.565, 9.728], [2.014, 1.938, 9.728], [0.0, 0.0, 9.728], [2.014, 5.814, 9.728], [0.0, 3.876, 9.728], [0.0, 7.752, 9.728], [0.0, 9.69, 8.193], [2.014, 7.752, 8.193], [0.0, 13.565, 8.193], [2.014, 11.627, 8.193], [2.014, 0.0, 8.193], [2.014, 15.503, 8.193], [2.014, 3.876, 8.193], [0.0, 1.938, 8.193], [0.0, 5.814, 8.193], [0.0, 7.752, 7.0], [2.014, 5.814, 7.0], [0.0, 11.627, 7.0], [2.014, 9.69, 7.0], [0.0, 15.503, 7.0], [2.014, 13.565, 7.0], [2.014, 1.938, 7.0], [0.0, 0.0, 7.0], [0.0, 3.876, 7.0]]}, "structure_after_dft": {"cell_A": [[4.028, 0.0, 0.0], [-2.014, 17.441, 0.0], [0.0, 0.0, 32.205]], "symbols": ["Se", "In", "Se", "In", "Se", "Se", "In", "Se", "In", "Se", "Se", "In", "Se", "In", "Se", "Se", "In", "Se", "In", "Se", "Se", "In", "Se", "In", "Se", "Cr", "Cr", "Cr", "Cr", "Cr", "Cr", "Cr", "Cr", "Cr", "Cr", "Cr", "Cr", "Cr", "Cr", "Cr", "Cr", "Cr", "Cr", "Cr", "Cr", "Cr", "Cr", "Cr", "Cr", "Cr", "Cr", "Cr", "Cr", "Cr", "Cr", "Cr", "Cr", "Cr", "Cr", "Cr", "Cr", "Cr", "Cr", "Cr", "Cr", "Cr", "Cr", "Cr", "Cr", "Cr", "Cr", "Cr", "Cr", "Cr", "Cr", "Cr", "Cr", "Cr", "Cr", "Cr", "Cr", "Cr", "Cr", "Cr", "Cr", "Cr", "Cr", "Cr"], "positions_A": [[1.976, 7.259, 25.114], [1.978, 9.394, 23.534], [1.994, 9.486, 20.997], [4.01, 8.071, 19.572], [2.013, 7.417, 16.914], [3.992, 10.578, 24.766], [3.992, 12.927, 23.598], [4.008, 12.952, 21.085], [6.024, 11.848, 19.353], [4.027, 10.051, 17.028], [1.979, 14.136, 24.783], [1.974, 16.446, 23.508], [1.977, 16.577, 20.971], [3.99, 15.267, 19.523], [-0.001, 13.65, 16.718], [3.988, 17.524, 24.823], [3.99, 19.962, 23.83], [4.002, 19.987, 21.315], [6.017, 19.099, 19.475], [4.024, 17.337, 17.027], [1.977, 21.018, 25.181], [1.975, 23.389, 24.047], [1.979, 23.456, 21.526], [3.993, 22.405, 19.843], [0.0, 21.204, 16.717], [2.014, 1.716, 15.33], [-0.002, 0.149, 15.449], [2.014, 5.755, 15.267], [0.0, 3.918, 15.317], [2.013, 9.526, 15.493], [-0.001, 8.015, 15.435], [2.013, 13.552, 15.315], [-0.0, 11.632, 15.278], [0.0, 15.62, 15.308], [2.014, -0.004, 13.884], [2.014, 15.524, 13.999], [2.014, 3.83, 13.961], [-0.0, 1.922, 13.97], [2.014, 7.762, 13.988], [-0.0, 5.801, 13.982], [2.014, 11.631, 13.99], [-0.0, 9.693, 13.939], [-0.0, 13.588, 13.972], [0.0, 15.503, 12.544], [2.014, 13.565, 12.544], [2.014, 1.938, 12.544], [0.0, 0.0, 12.544], [2.014, 5.814, 12.544], [0.0, 3.876, 12.544], [2.014, 9.69, 12.544], [0.0, 7.752, 12.544], [0.0, 11.627, 12.544], [0.0, 13.565, 11.128], [2.014, 11.627, 11.128], [2.014, 0.0, 11.128], [2.014, 15.503, 11.128], [2.014, 3.876, 11.128], [0.0, 1.938, 11.128], [2.014, 7.752, 11.128], [0.0, 5.814, 11.128], [0.0, 9.69, 11.128], [0.0, 11.627, 9.728], [2.014, 9.69, 9.728], [0.0, 15.503, 9.728], [2.014, 13.565, 9.728], [2.014, 1.938, 9.728], [0.0, 0.0, 9.728], [2.014, 5.814, 9.728], [0.0, 3.876, 9.728], [0.0, 7.752, 9.728], [0.0, 9.69, 8.255], [2.014, 7.752, 8.255], [0.0, 13.565, 8.255], [2.014, 11.627, 8.255], [2.014, 0.0, 8.255], [2.014, 15.503, 8.255], [2.014, 3.876, 8.255], [0.0, 1.938, 8.255], [0.0, 5.814, 8.255], [0.0, 7.752, 6.987], [2.014, 5.814, 6.987], [0.0, 11.627, 6.987], [2.014, 9.69, 6.987], [0.0, 15.503, 6.987], [2.014, 13.565, 6.987], [2.014, 1.938, 6.987], [0.0, 0.0, 6.987], [0.0, 3.876, 6.987]]}}], "notes_on_the_results": {"notes": ["the sheet is polar, so its ionisation energy and affinity are those of the side that faces the contact; on the free sheet's far side the vacuum level differs from that side's by −1.36 eV, in r²SCAN", "a bond in the sheet has changed by over 10%, so the barriers only say where the free sheet's edges would lie"]}, "run_times": ["starting structure from the learned potential PET-MAD, 2 runs (79 to 88 atoms): 104 to 131 s each on 16 vCPUs (AMD EPYC, Intel Xeon).", "r²SCAN+rVV10 relaxation in our DFT code, 2 runs (79 to 88 atoms): 3,022 to 4,820 s each on 16 vCPUs (AMD EPYC, Intel Xeon).", "r²SCAN+rVV10 single point in our DFT code, 2 runs (79 to 88 atoms): 86 to 147 s each on 60 vCPUs (AMD EPYC).", "r²SCAN+rVV10 single points on the whole and its two parts in our DFT code, 2 runs (79 to 88 atoms): 534 to 1,023 s each on 16 vCPUs (AMD EPYC, Intel Xeon)."]}